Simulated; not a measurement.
{"formula": "CsGeBr3", "space_group": "R3m", "property": "the gap in a hybrid made for molecules, with unscreened exchange at long range", "method": {"name": "a long-range corrected hybrid, starting from the crystal as relaxed in r²SCAN+rVV10", "program": "dft", "settings": {"hybrid": "LC-wPBE"}, "run_in": "LC-ωPBE", "as_run": ["The DFT code calculated the crystal as relaxed in r²SCAN+rVV10, with no atom moved, in LC-ωPBE, which has no exact exchange at short range and 100% at long range, on PBE."], "in_general": "CAM-B3LYP (Yanai et al., 2004) and LC-ωPBE (Vydrov and Scuseria, 2006) lack a crystal's screening. Spin–orbit coupling and zero-point motion are left out. Allowing for those, in our tests CAM-B3LYP's gaps were 1 to 3 eV too wide in semiconductors and main-group oxides, and LC-ωPBE's 4 to 5, reaching 5 and 7 with partly filled d shells. CAM-B3LYP was within about 1 eV in alkali halides and alkaline-earth fluorides. The DFT code gives the levels and the moments. Our own scripts find the band edges, taking levels between the k-mesh's points from a like hybrid of shorter range."}, "notes": ["The DFT code calculated the crystal as relaxed in r²SCAN+rVV10, with no atom moved, in LC-ωPBE, which has no exact exchange at short range and 100% at long range, on PBE."], "values": {"band_gap_by_LC-ωPBE_in_eV": 5.7}, "structure": {"cell": {"a": 7.827, "c": 9.849}, "sites": [["Cs", "3a", 0, 0, 0], ["Ge", "3a", 0, 0, 0.4767], ["Br", "9b", 0.1606, 0.8394, 0.3423]], "relaxed_in": "r²SCAN+rVV10", "starting_structure": "a calculated one from the Materials Project"}, "notes_on_the_results": {"notes": ["Band gap (LC-ωPBE): 5.70 eV, direct, at the zone-boundary point k = (0, 0, 1.5). r²SCAN+rVV10's own gap is 1.20 eV, and direct. Here k is in the reciprocal axes of the conventional cell."]}, "run_times": {"this_calculation": ["LC-ωPBE single point (5 atoms, 108 k-points): 22 s on 16 vCPUs (AMD EPYC).", "The DFT code, double-range-separated hybrid single point with band energies (5 atoms, 108 k-points, bands at 1 k-point): 27 s on 16 vCPUs (AMD EPYC).", "Together these used 13 vCPU-minutes."]}}